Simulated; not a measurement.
{"formula": "La2CrO6", "space_group": "C2/c", "property": "Seebeck coefficient against doping and temperature", "of": {"carriers": "electrons"}, "method": {"name": "Boltzmann equation at a constant relaxation time, on r²SCAN's bands with spin–orbit coupling", "program": "The DFT code and BoltzTraP2 26.3.1", "known_error": "In our only tests with gaps over 1 eV in r²SCAN, on three oxides and TiCoSb, whose gaps reach 2.2 eV, it fell short of all 14 measured coefficients, typically by a third. Our checks add no k-points between the lines that a note describes, so a value can occasionally be off by several times what they show, above all where many bands cross near an edge, as in a supercell."}, "notes": ["Each mass is that of one parabolic band with as many electrons and the same conductivity or Seebeck coefficient.", "The values without an axis are for grains of all orientations side by side. In so low a symmetry the axes are the conductivity's principal ones, which are found anew at each doping and temperature.", "While one sign of carrier conducts, the coefficient depends on how the relaxation time changes with energy, and not on its length. The second set of values has scattering in proportion to the density of states, which in doped crystals missed measurements by more, nearly always falling short, and sometimes had the wrong sign.", "Doping only moves the Fermi level in the static crystal's bands, which is crude at 10²¹ per cm³. Phonon drag and polarons are left out, and whether the crystal can be so doped or so heated isn't calculated.", "The remaining notes are on the crystal's structure and ground state.", "The gap in r²SCAN is typically 20 to 30% too narrow, by our tests."], "caution": "Some of these results are doubtful; see the notes after them.", "structure": {"cell": {"a": 14.443, "b": 4.403, "c": 8.447, "beta": 107.29}, "sites": [["La", "8f", 0.1697, 0.0077, 0.0847], ["Cr", "4e", 0, 0.4581, 0.25], ["O", "8f", 0.0013, 0.2368, 0.4074], ["O", "8f", 0.0978, 0.3329, 0.7976], ["O", "8f", 0.2437, 0.4791, 0.622]], "relaxed_in": "r²SCAN", "starting_structure": "a measured one from the Crystallography Open Database"}, "values": {"net_doping_per_cm3": [1e+18, 1e+19, 1e+20, 1e+21], "seebeck_coefficient_microvolt_per_K": {"300 K": [-811, -613, -415, -223], "600 K": [-875, -677, -478, -280], "900 K": [-898, -700, -502, -302]}, "seebeck_coefficient_with_scattering_by_density_of_states_microvolt_per_K": {"300 K": [-743, -545, -348, -168], "600 K": [-880, -682, -485, -294], "900 K": [-929, -731, -533, -337]}, "seebeck_coefficient_by_axis_microvolt_per_K": {"best conducting": {"300 K": [-806, -608, -410, -218], "600 K": [-881, -683, -485, -288], "900 K": [-909, -711, -513, -314]}, "second": {"300 K": [-833, -635, -437, -241], "600 K": [-868, -670, -471, -271], "900 K": [-877, -678, -480, -279]}, "third": {"300 K": [-792, -594, -397, -205], "600 K": [-847, -649, -450, -251], "900 K": [-863, -664, -466, -266]}}, "conductivity_over_relaxation_time_1e18_per_ohm_m_s": {"300 K": [0.0026, 0.026, 0.26, 2.3], "600 K": [0.0017, 0.017, 0.16, 1.6], "900 K": [0.0014, 0.014, 0.14, 1.3]}, "conductivity_over_relaxation_time_by_axis_1e18_per_ohm_m_s": {"best conducting": {"300 K": [0.0052, 0.051, 0.51, 4.6], "600 K": [0.0033, 0.033, 0.33, 3.2], "900 K": [0.0028, 0.028, 0.28, 2.8]}, "second": {"300 K": [0.0018, 0.018, 0.18, 1.7], "600 K": [0.0013, 0.013, 0.13, 1.2], "900 K": [0.00096, 0.0096, 0.096, 0.93]}, "third": {"300 K": [0.00078, 0.0078, 0.076, 0.67], "600 K": [0.00041, 0.0041, 0.041, 0.39], "900 K": [0.00029, 0.0029, 0.029, 0.28]}}, "fermi_level_above_the_conduction_band_bottom_eV": {"300 K": [-0.19, -0.12, -0.06, 0.0], "600 K": [-0.43, -0.31, -0.19, -0.07], "900 K": [-0.68, -0.5, -0.33, -0.14]}, "conductivity_mass_in_electron_masses": {"300 K": [11, 11, 11, 12], "600 K": [17, 17, 17, 18], "900 K": [21, 21, 21, 21]}, "seebeck_mass_in_electron_masses": {"300 K": [12, 12, 12, 12], "600 K": [9.6, 9.6, 9.6, 9.4], "900 K": [7.7, 7.7, 7.6, 7.5]}, "highest_power_factor_over_relaxation_time_1e10_W_per_m_K2_s": {"300 K": 12, "600 K": 12, "900 K": 12}, "doping_at_that_power_factor_per_cm3": {"300 K": 1e+21, "600 K": 1e+21, "900 K": 1e+21}, "seebeck_coefficient_at_that_power_factor_microvolt_per_K": {"300 K": -223, "600 K": -280, "900 K": -302}, "gap_of_these_bands_eV": 2.25}, "ground_state": {"method": "r²SCAN", "program": "dft", "energy_above_hull_meV_per_atom": 0, "magnetic_order": "none"}, "notes_on_the_results": {"notes": ["The electrons are so heavy that they may hop rather than move in bands, which the calculation assumes.", "The bands have a gap of 2.25 eV, against a gap of 2.26 eV without spin–orbit coupling. r²SCAN puts empty f bands too low and filled ones too high, so these results would be unreliable if the narrow f bands of La lay near a band edge, which this calculation doesn't tell.", "Within 0.3 eV of their bottom, the conduction bands have minima at the zone-boundary point k = (1, 0, 0) (one valley), at a point near k = (0, 0.38, 0) (2 valleys, 0.02 eV higher), at a point near k = (0.45, 0, −0.1) (2 valleys, 0.06 eV higher), at the zone-boundary point k = (1, 0, −0.5) (one valley, 0.06 eV higher) and further off at other points. Here k is in the reciprocal axes of the conventional cell. Valleys with a barrier of under 15 meV between them count as one. Where two bands cross, the interpolation can make the crossing look like a valley.", "The sums count the calculated bands' states within 1.2 eV of the band edges, with BoltzTraP2's limit on the Fermi function's argument (fd._FD_XMAX) set to 60. For the second set, our script finds the mean squared velocity at each energy in bins of 0.005 meV, on up to eight randomly shifted k-meshes.", "BoltzTraP2 interpolated the bands from 2,029 k-points that symmetry leaves distinct, and misses further points near the edges by about 1 meV. The crystal's lattice planes lie up to 8.1 Å apart, so each k-point near a band edge was put on a line of 16 across the zone, at right angles to those planes. As a check, the sums were repeated with lines of half as many, and with a Fourier series that is smoother from one line to the next, each time with other random shifts. That changes the given tables of Seebeck coefficients and conductivities by 4% or less, with a coefficient's size taken as at least 86 μV/K and at most 500.", "The highest power factor is sought among the dopings of 10¹⁷ to 10²¹ per cm³ that give the coefficient the carriers' own sign, and leave the Fermi level within 0.5 eV of the gap. At 300, 600 and 900 K it is still rising at one of those limits."]}, "run_times": {"this_property": ["r²SCAN+SOC single point with band energies, 10 runs (18 atoms, 36 k-points): from 29 s (bands at 46 k-points) to 2.5 min (bands at 230 k-points) on 16 vCPUs, summing to 18 min.", "BoltzTraP2, band interpolation and Boltzmann transport, 3 runs (18 atoms, 17 bands): from 18 s (1,025 irreducible k-points) to 36 s (2,029 irreducible k-points) on 4 vCPUs (AMD EPYC), summing to 88 s.", "BoltzTraP2, band interpolation and search for valleys (18 atoms, 17 bands, 195 irreducible k-points): 3 s on 4 vCPUs (AMD EPYC).", "Together these used 5.0 vCPU-hours."]}}